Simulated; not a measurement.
{"formula": "Ru2InSn", "space_group": "Fm-3m", "property": "orbital make-up of the electronic states", "method": {"name": "r²SCAN, with Löwdin's projections of the states", "program": "our DFT code", "known_error": "In our tests on 61 crystals, our DFT code and VASP agreed within 0.05 eV on a centre and 1 point on a share nine times in ten, but another choice of orbitals often changes a share by 10 to 60% of itself, and typically moves a centre by 0.1 eV, or by 0.3 for an early metal's d and 0.7 for a metal's p."}, "notes": ["Our DFT code projects the states on free atoms' orbitals, made orthogonal by Löwdin's method, and our own script averages over energy, so counts and shares are approximate.", "A shell's centre is the mean energy of the middle 80% of its filled states, over all its element's atoms, and its marks are the means around their 10% and 90% points. Its count includes its share of the bonds, so a formally empty shell has one too.", "Energies are from the Fermi level, and states are counted down to −12 eV, or −17 for In 5s, In 5p, Sn 5s and Sn 5p. A shell may have gaps between its marks, so its centre is a mean and needn't be a level. Weight in a distant band can pull a mark far out, and the centre too.", "Densities of states are of both spins, and are converged to about 5%, except beside narrow peaks and in dips. Those at the Fermi level are averaged over about 0.1 eV, so beside a steep edge they take in its tail.", "The rest of the states lies in shells that aren't named, such as most elements' outer s, or in no orbital, as between the atoms. Most metals' empty p shells aren't projected on, so their neighbours' counts and shares take in part of that weight.", "These states are calculated without spin–orbit coupling, which would split In 5p and Sn 5p."], "values": {"filled_shells": {"Ru 4d": {"electrons_per_atom": 7.6, "centre_eV": -1.91, "lower_mark_eV": -4.5, "upper_mark_eV": -0.5}, "In 5s": {"electrons_per_atom": 1.0, "centre_eV": -6.77, "lower_mark_eV": -9.4, "upper_mark_eV": -4.1}, "In 5p": {"electrons_per_atom": 2.0, "centre_eV": -4.07, "lower_mark_eV": -8.9, "upper_mark_eV": -1.2}, "Sn 5s": {"electrons_per_atom": 1.1, "centre_eV": -8.48, "lower_mark_eV": -10.2, "upper_mark_eV": -5.5}, "Sn 5p": {"electrons_per_atom": 2.4, "centre_eV": -4.16, "lower_mark_eV": -7.2, "upper_mark_eV": -1.7}}, "states_at_the_fermi_level_per_eV_per_atom": 0.32, "mean_states_per_eV_per_atom_in_ranges_from_the_fermi_level": {"−1.5 to 0 eV": 1.22, "−0.3 to 0 eV": 0.49, "0 to 0.3 eV": 0.26, "0 to 1.5 eV": 0.41}, "shares_at_the_fermi_level_percent": {"Ru 4d": 73, "In 5p": 8, "Sn 5p": 7, "Sn 5s": 3, "In 5s": 3, "the rest": 7}, "states_at_the_fermi_level_per_eV_per_atom_of_its_element": {"Ru 4d": 0.46, "In 5s": 0.033, "In 5p": 0.1, "Sn 5s": 0.036, "Sn 5p": 0.092}}, "structure": {"cell": {"a": 6.393}, "sites": [["Ru", "8c", 0.25, 0.25, 0.25], ["In", "4a", 0, 0, 0], ["Sn", "4b", 0.5, 0.5, 0.5]], "relaxed_in": "r²SCAN", "starting_structure": "a calculated one from the Alexandria database"}, "ground_state": {"method": "r²SCAN", "program": "our DFT code", "energy_above_hull_meV_per_atom": 62, "magnetic_order": "none"}, "notes_on_the_results": {"notes": ["Within 1.5 eV of the Fermi level the density of states, per eV and atom and averaged over about 0.1 eV, is highest (1.88) at −0.80 eV. It stays above half of that from −2.12 to −0.28 eV, which reaches beyond those 1.5 eV. Within 1.5 eV of the Fermi level it is lowest (0.19) at +0.60 eV."]}, "run_times": {"this_property": ["Our DFT code, r²SCAN single point with density of states (4 atoms, 10×10×10 k-mesh, 18×18×18 k-mesh for the density of states): 10 s on 4 vCPUs (Intel Xeon)."]}}